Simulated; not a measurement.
{"formula": "La4Br5Cl", "space_group": "C2/m", "property": "electric field gradients and quadrupole couplings", "method": {"name": "r²SCAN+rVV10", "program": "dft", "known_error": "In our tests on 74 crystals, 83 quadrupole couplings of various elements lay typically 10% from the measured ones, and within 25% four times in five, though small ones can be far off."}, "notes": ["The gradients are for atoms at rest. Vzz is the tensor's principal value of largest size. A coupling is the size of eQVzz/h, for the isotope's tabulated quadrupole moment Q (Stone, IAEA, INDC(NDS)-0833, 2021). A site's number counts its element's sites in the structure's order."], "caution": "Some of these results are doubtful; see the notes after them.", "structure": {"cell": {"a": 18.686, "b": 3.957, "c": 8.733, "beta": 107.2}, "sites": [["La", "4i", 0.1572, 0, 0.5743], ["La", "4i", 0.497, 0, 0.7299], ["Br", "2a", 0, 0, 0], ["Br", "4i", 0.3281, 0, 0.6924], ["Br", "4i", 0.3337, 0, 0.1518], ["Cl", "2c", 0, 0, 0.5]], "relaxed_in": "r²SCAN+rVV10", "starting_structure": "a calculated one from the Alexandria database"}, "values": {"sites": {"La1": {"Vzz_1e21_V_per_m2": -3.68, "asymmetry": 0.93, "isotope": "139La", "quadrupole_coupling_size_MHz": 18.3, "highest_NQR_line_MHz": 3.57}, "La2": {"Vzz_1e21_V_per_m2": 4.06, "asymmetry": 0.35, "isotope": "139La", "quadrupole_coupling_size_MHz": 20.2, "highest_NQR_line_MHz": 4.28}, "Br1": {"Vzz_1e21_V_per_m2": -12.5, "asymmetry": 0.45, "isotope": "79Br", "quadrupole_coupling_size_MHz": 93.2, "highest_NQR_line_MHz": 48.2}, "Br2": {"Vzz_1e21_V_per_m2": 4.69, "asymmetry": 0.39, "isotope": "79Br", "quadrupole_coupling_size_MHz": 35.0, "highest_NQR_line_MHz": 17.9}, "Br3": {"Vzz_1e21_V_per_m2": -1.63, "asymmetry": 0.04, "isotope": "79Br", "quadrupole_coupling_size_MHz": 12.2, "highest_NQR_line_MHz": 6.09}, "Cl": {"Vzz_1e21_V_per_m2": -0.95, "asymmetry": 0.87, "Vzz_axis": "along b", "isotope": "35Cl", "quadrupole_coupling_size_MHz": 1.88, "highest_NQR_line_MHz": 1.05}}}, "ground_state": {"method": "r²SCAN+rVV10", "program": "dft", "energy_above_hull_meV_per_atom": 45, "magnetic_order": "none"}, "notes_on_the_results": {"notes": ["By Löwdin's projections, Cl's p orbital along the axis of Vzz holds 1.71 electrons, and the two across it 1.70 each on average. These counts move charge from anions to cations, so they compare only between sites with like neighbours, and to about 0.03 electron. In our tests an imbalance of under 0.2 electron followed the gradient poorly.", "At La1, La2, Br1, Br2 and Br3, a coarser mesh of k-points may change the gradient by up to a quarter, or by 0.04 × 10²¹ V/m² where it is small.", "Where the asymmetry is near 1, Vzz's sign and axis say little."]}, "run_times": {"this_property": ["r²SCAN+rVV10 single point with electric field gradients, 2 runs (10 atoms): 14 s (648 k-points) and 54 s (1,470 k-points) on 16 vCPUs.", "r²SCAN+rVV10 single point (10 atoms, 360 k-points): 32 s on 16 vCPUs (Intel Xeon).", "Together these used 27 vCPU-minutes."]}}